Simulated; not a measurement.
{"formula": "CdPt(PO4)2", "space_group": "C2/m", "property": "spin–orbit splittings at the band edges", "method": {"name": "r²SCAN with spin–orbit coupling", "program": "dft", "known_error": "In our tests on 11 semiconductors with no atom heavier than tellurium, r²SCAN's split-off energies were typically 5% under the measured ones (in Carrier and Wei, arXiv:cond-mat/0403409), while its gaps are usually too narrow, and its spin splittings have had only one test against measurement (Sakano et al., arXiv:1205.3005)."}, "notes": ["The bands, and so the gap, were made self-consistent with spin–orbit coupling, with no atom moved.", "The crystal has an inversion, which with time reversal keeps every level twofold, so no band's spins are split.", "Coordinates of k are in the reciprocal axes of the conventional cell.", "The remaining notes are on the crystal's structure and ground state.", "The gap of an oxide of Zn, Cd, In or tetravalent Sn in r²SCAN is often half the real one."], "values": {"r²SCAN_gap_without_the_coupling_eV": 1.94, "r²SCAN_gap_with_the_coupling_eV": 2.01, "valence_top_at": "near k = (0.98, 0.01, 0.01)", "conduction_bottom_at": "zone-boundary point k = (0.5, 0.5, −0.5)", "valence_spin_splitting_meV": 0, "valence_spin_splitting_coefficient_α_eV_Å": 0, "conduction_spin_splitting_meV": 0, "conduction_spin_splitting_coefficient_α_eV_Å": 0}, "structure": {"cell": {"a": 7.884, "b": 5.222, "c": 6.93, "beta": 90.15}, "sites": [["Cd", "2a", 0, 0, 0], ["Pt", "2c", 0, 0, 0.5], ["P", "4i", 0.3549, 0, 0.2778], ["O", "4i", 0.2491, 0, 0.462], ["O", "4i", 0.2698, 0, 0.0848], ["O", "8j", 0.0266, 0.2561, 0.7153]], "relaxed_in": "r²SCAN", "starting_structure": "a calculated one, made by putting other elements into a structure from the Materials Project or the Crystallography Open Database and relaxing it with the learned potential PET-OMat"}, "ground_state": {"method": "r²SCAN", "program": "dft", "energy_above_hull_meV_per_atom": 11, "magnetic_order": "none"}, "notes_on_the_results": {"notes": ["Without the coupling, neither edge is a threefold level that lies clear of the other bands, so no split-off energy is given."]}, "run_times": {"this_property": ["r²SCAN+SOC single point with band energies (12 atoms, 60 k-points, with a search for the band edges over many further k-points): 21 s on 16 vCPUs (Intel Xeon)."]}}